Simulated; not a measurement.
{"step": "Mo((CH3)3CN)2(N(CH3)2)N* → Mo((CH3)3CN)2N* + N(CH3)2*", "face": "β-Mo₂N(001)", "about": "Part of a network of reactions for the thermal atomic layer deposition of Mo2N on itself. The slab was cut from the crystal at rev-vdW-DF2's lattice (a = 4.244, c = 7.987 Å), and is 10.3 Å thick, with its lowest 67% of atoms held and Mo and N outermost. In rev-vdW-DF2 it had the lowest surface energy of 12 endings with the film's own formula, of 8 low-index faces that aren't polar, each in its smallest cell. In rev-vdW-DF2's tests of this slab with Cl, CO and an adatom, a finer k-mesh than the energies' moved an energy of adsorption by up to 0.03 eV (1.3%), a wider cell (where the site was the same) by 0.01 eV (0.4%), and more held layers by 0.01 eV (0.6%), where the percentages are of those energies' mean size. In rev-vdW-DF2 3.5% of the bulk crystal's phonon modes are imaginary, down to 125i cm⁻¹, so it may distort, though this slab didn't. By that functional's static energies this ending would take up more N wherever the film is stable, so a lone fragment here binds to a face that would probably be partly covered. Vibrations are taken on a rigid slab, so by the reduced mass the stretch of a bond to one of its N, other than H's, can be a quarter or more too low. The film is taken to be this form of the crystal, though it may grow in another, or be amorphous.", "method": "Plane-wave PAW DFT in our DFT code. rev-vdW-DF2 made the structures and vibrations, from starts that learned potentials proposed, and r²SCAN+rVV10, optB88-vdW and RPBE are single points on those structures. optB88-vdW is close kin to rev-vdW-DF2, so their agreement shows little, and RPBE has no dispersion, so it binds large fragments too weakly. A star marks what is adsorbed. Each fragment is alone in its cell on a clean face, where a film that grows is crowded and rough. Energies are electronic, with no zero-point energy unless they say so. The slab is Mo108N54, with its lowest 108 atoms held, in a cell of 1.62 nm² by 27.5 Å, with a dipole correction. Its k-mesh is 2×2 shifted for structures and 2×2 shifted for energies, which are extrapolated from a Gaussian smearing of 0.2 eV. Each energy had a search for lower electronic states. rev-vdW-DF2's also tested for a magnet, and the other methods have spin only where it found one. Wavenumbers are with the slab held still, so by the reduced mass the stretch of a bond to one of its atoms is too low, by up to about half where that atom is much the lighter. Reactants and products are each at their lowest found, and apart, from runs that aren't among those timed here. Atoms count as bonded within 1.22 times the sum of their covalent radii plus 0.1 Å, and hollows of different stacking aren't told apart.", "search": "The learned potential PET-MAD began 18 scans and 40 guesses with the bonds half made, and refined the lowest, which it also tried at 24 other places. Another learned potential climbed from 32 copies of the lowest tops. DFT tried 3 of the lowest paths, and a lower one may exist. Moves between sites and conformers are taken to be faster than the step. One calculator jumped between all these structures, which is the likely cause of any warning on its trajectory's energy.", "known_errors": ["Against 15 barriers of small molecules on Ru, Rh, Ir and NiAl, derived from measurements (three are those of functionals that match molecular beams, one of them RPBE), the mean absolute error was 0.41 eV (46% of the mean size) in rev-vdW-DF2, 0.50 (55%) in r²SCAN+rVV10, 0.35 (39%) in optB88-vdW and 0.16 (18%) in RPBE. On average rev-vdW-DF2 put the 7 from the gas 0.56 eV (77%) too low, the 5 splittings on the surface 0.29 eV (31%) too low and the 3 recombinations 0.28 eV (22%) too high. In rev-vdW-DF2, 29 differences between them of over 0.2 eV (0.87 on average) were 58% off, and 86% had the right sign. So rev-vdW-DF2 missed our pass mark (0.2 eV and 25%, with differences under 50% off and 85% right in sign). RPBE met it. Trends between faces are barely tested. No measured case had a halogen, a precursor or a large ligand, or was on Mo or a silicide.", "In all 26 whole reactions that were checked against tabulated enthalpies (of metal halides, carbonyls and RuO₄), all four methods put the way from the gaseous precursor to the film too far uphill, by a mean 1.6 to 1.9 eV a molecule (47% to 57% of the mean size). Their spread doesn't show this error, and how it's shared among the steps is unknown.", "A random 162 steps were searched again on PET-MAD alone, about three times as hard and from another seed. In rev-vdW-DF2 its top was over 0.1 eV lower (about 14% of a typical barrier) in 24, and that much higher in 11. Only 10 of the lower ones were converged saddles that lead to the products, and those were at most 0.5 eV lower.", "As a test of the program alone, VASP made r²SCAN+rVV10 single points on the same structures for 1099 steps of smaller fragments without spin. Its barriers differed from our DFT code's by a mean 0.004 eV (0.6% of their mean size), and by at most 0.03."], "outcome": "The top is a saddle that was converged on DFT's forces, with a negative curvature along its mode. DFT relaxations from its two sides gave the structures before and after it. Those could stop at 0.05 eV/Å, so either may be a shelf and no true minimum.", "top_above_the_reactants_eV": {"rev-vdW-DF2": 0.74, "r²SCAN+rVV10": 0.77, "optB88-vdW": 0.74, "RPBE": 0.57, "range": "0.20 eV, 28% of their mean size (0.03 eV without RPBE)"}, "reaction_energy_eV": {"rev-vdW-DF2": 0.41, "r²SCAN+rVV10": 0.44, "optB88-vdW": 0.48, "RPBE": 0.13, "range": "0.35 eV, 96% of their mean size (0.07 eV without RPBE)", "signs": "agree"}, "rates": {"about": "By transition-state theory, at kT/h over the highest in free energy of the top and the two sides, with no tunnelling, diffusion or count of equivalent paths. Where two fragments meet, a constant is per site, and is to be multiplied by both coverages. The adsorbate's atoms vibrate harmonically on a rigid slab, with imaginary modes and those under 50 cm⁻¹ raised to that, which understates the entropy of what is loosely bound.", "°C": [200, 300, 400], "forward": {"rev-vdW-DF2_zero_point_change_to_the_top_eV": -0.05, "rev-vdW-DF2_prefactor_over_the_top_at_300_°C_per_s": "2.2e+13", "log10_rate_constant_per_s": {"rev-vdW-DF2": [5.9, 7.3, 8.2], "r²SCAN+rVV10": [5.6, 7.0, 8.0], "optB88-vdW": [6.0, 7.3, 8.2], "RPBE": [7.7, 8.7, 9.5], "range": [2.1, 1.7, 1.5], "range_without_RPBE": [0.4, 0.3, 0.2]}}, "backward": {"rev-vdW-DF2_zero_point_change_to_the_top_eV": -0.04, "rev-vdW-DF2_prefactor_over_the_top_at_300_°C_per_s": "3.5e+12", "log10_rate_constant_per_s": {"rev-vdW-DF2": [9.4, 10.0, 10.4], "r²SCAN+rVV10": [9.4, 10.0, 10.4], "optB88-vdW": [10.2, 10.6, 10.9], "RPBE": [8.2, 8.9, 9.5], "range": [2.0, 1.7, 1.4], "range_without_RPBE": [0.8, 0.6, 0.5]}}}, "in_rev-vdW-DF2": {"apart": {"Mo((CH3)3CN)2(N(CH3)2)N*": "Mo to 4 Mo; N to 1 Mo (×4)", "Mo((CH3)3CN)2N*": "Mo to 4 Mo and 1 N; N to 1 Mo (×2); N to 2 Mo", "N(CH3)2*": "N to 2 Mo"}, "along_the_path": {"before": {"eV_against_the_top_on_the_structures_mesh": -0.73, "parting_Mo1–N34_Å": 2.27, "bonded": "Mo to 4 Mo; N to 1 Mo (×4)"}, "top": {"eV_against_the_top_on_the_structures_mesh": 0.0, "parting_Mo1–N34_Å": 3.43, "bonded": "Mo to 4 Mo; N to 1 Mo (×4); H to 1 Mo"}, "after": {"eV_against_the_top_on_the_structures_mesh": -0.23, "parting_Mo1–N34_Å": 3.9, "bonded": "Mo to 4 Mo; N to 1 Mo (×3); N to 2 Mo; H to 1 Mo"}}, "at_the_top": {"bonds_to_the_slab_Å": {"Mo1–Mo(s)": [2.67, 2.74, 2.75, 3.21], "N15–Mo(s)": [1.96], "N29–Mo(s)": [1.96], "N34–Mo(s)": [2.11], "H36–Mo(s)": [2.13], "N39–Mo(s)": [1.98]}, "own_bonds_Å": {"C2–C6": 1.54, "C6–C7": 1.54, "C6–C11": 1.54, "Mo1–N15": 2.03, "C6–N15": 1.47, "C16–C20": 1.54, "C20–C21": 1.54, "C20–C25": 1.54, "Mo1–N29": 2.02, "C20–N29": 1.46, "C30–N34": 1.46, "N34–C35": 1.45, "Mo1–N39": 1.78}, "bader_charge_e": -1.85, "bader_charges_e": {"Mo1": 1.33, "C2": 0.01, "C6": 0.38, "C7": 0.01, "C11": 0.01, "N15": -1.14, "C16": 0.01, "C20": 0.39, "C21": 0.01, "C25": 0.01, "N29": -1.15, "C30": 0.31, "N34": -1.06, "C35": 0.3, "N39": -1.0}, "work_function_eV": {"clean": 4.16, "with_it": 3.47}, "d_band_centre_of_the_bonded_atoms_when_clean_eV": -0.32, "largest_move_of_a_slab_atom_Å": 0.23, "wavenumbers_cm-1": "121i 49 66 73 77 82 88 103 118 131 148 166 195 204 219 231 239 242 247 252 263 269 278 281 289 299 303 331 346 357 368 380 386 390 446 484 489 515 525 531 594 607 767 770 773 868 877 885 891 909 916 916 961 982 983 990 1006 1007 1009 1050 1082 1112 1147 1156 1178 1180 1182 1192 1193 1280 1298 1311 1321 1338 1346 1349 1380 1395 1405 1406 1407 1410 1415 1416 1422 1426 1433 1437 1439 1444 1446 1450 1490 2660 2754 2798 2817 2818 2841 2859 2864 2870 2923 2927 2957 2960 2962 2965 2986 2995 2996 2998 3010 3010 3015 3018 3062", "structure_Å": "Mo1 0.00 0.00 1.76; C2 1.01 -4.04 3.12; H3 0.68 -4.80 3.84; H4 1.97 -3.64 3.46; H5 1.16 -4.55 2.14; C6 -0.05 -2.94 2.97; C7 -1.42 -3.59 2.67; H8 -1.29 -4.32 1.83; H9 -1.78 -4.19 3.52; H10 -2.17 -2.83 2.41; C11 -0.18 -2.16 4.29; H12 0.76 -1.65 4.53; H13 -0.99 -1.41 4.21; H14 -0.42 -2.83 5.13; N15 0.29 -2.00 1.89; C16 -1.02 3.72 2.87; H17 -1.87 3.02 2.79; H18 -1.17 4.39 3.72; H19 -0.98 4.36 1.96; C20 0.30 2.94 2.99; C21 1.50 3.90 2.94; H22 1.45 4.65 3.75; H23 1.49 4.46 1.98; H24 2.45 3.36 3.03; C25 0.31 2.17 4.32; H26 -0.55 1.49 4.37; H27 0.26 2.86 5.18; H28 1.24 1.58 4.41; N29 0.40 1.97 1.89; C30 3.29 -1.24 2.63; H31 2.75 -2.10 2.22; H32 4.28 -1.57 3.00; H33 2.73 -0.88 3.52; N34 3.42 -0.19 1.62; C35 4.18 0.91 2.20; H36 3.96 1.91 1.74; H37 3.88 1.09 3.26; H38 5.27 0.72 2.21; N39 -1.78 0.03 1.75; Mo(s) -1.78 0.03 -0.23; Mo(s) 2.50 0.01 -0.26; Mo(s) 0.32 -2.02 -0.07; Mo(s) 0.36 2.03 -0.06; Mo(s) 4.63 2.18 -0.27"}}, "notes": ["Whatever has over nine atoms other than H is in a wider cell than the rest. Each energy is taken against its own cell's clean slab."], "doubts": ["Some of these results are doubtful; see the notes after them."], "notes_on_the_results": {"doubts": ["Mo((CH3)3CN)2(N(CH3)2)N* had the program's warning on its electronic state: density in vacuum.", "Mo((CH3)3CN)2N* had the program's warning on its electronic state: density in vacuum.", "The top had the program's warning on its electronic state: density in vacuum."]}, "run_times": ["a search for a fragment's poses with the learned potential PET-MAD (201 atoms): 2,074 s on 16 vCPUs (Intel Xeon).", "a search for a step's saddles with the learned potential PET-MAD (201 atoms): 3,277 s on 16 vCPUs (Intel Xeon).", "rev-vdW-DF2 search for a saddle and its ends in our DFT code, with the learned potential PET-MAD choosing the steps (201 atoms): 5,499 s on 16 vCPUs (Intel Xeon).", "rev-vdW-DF2 relaxation of a slab in our DFT code (162 atoms): 446 s on 16 vCPUs (Intel Xeon).", "rev-vdW-DF2 single point on a slab in our DFT code, with a search for lower electronic states, 3 runs (162 to 201 atoms): 73 to 807 s each on 16 vCPUs (AMD EPYC, Intel Xeon).", "r²SCAN+rVV10 single point on a slab in our DFT code, with a search for lower electronic states, 2 runs (162 to 201 atoms): 229 to 271 s each on 16 vCPUs (AMD EPYC).", "optB88-vdW single point on a slab in our DFT code, with a search for lower electronic states, 2 runs (162 to 201 atoms): 88 to 146 s each on 16 vCPUs (AMD EPYC, Intel Xeon).", "RPBE single point on a slab in our DFT code, with a search for lower electronic states, 2 runs (162 to 201 atoms): 68 to 101 s each on 16 vCPUs (AMD EPYC).", "searches for saddles and their ends with a learned potential, and not DFT (201 atoms): 47 s on one shared H100.", "rev-vdW-DF2 force constants of an adsorbate by finite differences in our DFT code, 7 runs (201 atoms): 1,842 to 5,266 s each on 16 vCPUs (AMD EPYC, Intel Xeon)."]}